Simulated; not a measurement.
{"formula": "ZrPd2Au2", "space_group": "C2/m", "property": "electric field gradients and quadrupole couplings", "method": {"name": "r²SCAN", "program": "our DFT code", "known_error": "These runs use's own PAW data, which differ from the ground state's."}, "notes": ["The gradients are for atoms at rest. Vzz is the tensor's principal value of largest size. A coupling is the size of eQVzz/h, for the isotope's tabulated quadrupole moment Q (Stone, IAEA, INDC(NDS)-0833, 2021). A site's number counts its element's sites in the structure's order.", "Spin–orbit coupling is left out, which can move the gradients at and beside Au. In our tests it moved some heavy elements' by next to nothing, and Bi's in Bi₂Se₃ by over half."], "caution": "Some of these results are doubtful; see the notes after them.", "structure": {"cell": {"a": 9.246, "b": 3.977, "c": 9.214, "beta": 90.56}, "sites": [["Zr", "4i", 0.2456, 0, 0.2442], ["Pd", "4i", 0.3492, 0, 0.9478], ["Pd", "4i", 0.4498, 0, 0.653], ["Au", "4i", 0.052, 0, 0.8523], ["Au", "4i", 0.1489, 0, 0.5486]], "relaxed_in": "r²SCAN", "starting_structure": "a calculated one from the Open Quantum Materials Database"}, "values": {"sites": {"Zr": {"Vzz_1e21_V_per_m2": -1.9, "asymmetry": 0.55, "isotope": "91Zr", "quadrupole_coupling_size_MHz": 8.08, "highest_NQR_line_MHz": 2.3}, "Pd1": {"Vzz_1e21_V_per_m2": -5.36, "asymmetry": 0.55, "isotope": "105Pd", "quadrupole_coupling_size_MHz": 85.5, "highest_NQR_line_MHz": 24.4}, "Pd2": {"Vzz_1e21_V_per_m2": -4.75, "asymmetry": 0.67, "isotope": "105Pd", "quadrupole_coupling_size_MHz": 75.9, "highest_NQR_line_MHz": 21.2}, "Au1": {"Vzz_1e21_V_per_m2": 6.59, "asymmetry": 0.86, "Vzz_axis": "at 87° to its shortest bond (to Pd)", "isotope": "197Au", "quadrupole_coupling_size_MHz": 87.1, "highest_NQR_line_MHz": 48.6}, "Au2": {"Vzz_1e21_V_per_m2": 7.61, "asymmetry": 0.85, "Vzz_axis": "at 47° to its shortest bond (to Pd)", "isotope": "197Au", "quadrupole_coupling_size_MHz": 101, "highest_NQR_line_MHz": 56.1}}}, "ground_state": {"method": "r²SCAN", "program": "our DFT code", "energy_above_hull_meV_per_atom": 0, "magnetic_order": "none"}, "notes_on_the_results": {"notes": ["By Löwdin's projections in our DFT code, Au1's d orbitals hold 9.62 electrons, and dxy + dx²−y² − (dxz + dyz)/2 − dz² is +0.03, with z along the axis of Vzz; Au2's d orbitals hold 9.65 electrons, and dxy + dx²−y² − (dxz + dyz)/2 − dz² is +0.03, with z along the axis of Vzz. These counts move charge from anions to cations, so they compare only between sites with like neighbours, and to about 0.03 electron. A positive imbalance makes Vzz more positive, but uneven p orbitals, which aren't counted, often outweigh it.", "The gradient at Pd1 and Pd2 is what is left of large parts that cancel. In our repeats of gradients over 0.3 × 10²¹ V/m² that passed our other checks, our DFT code's and VASP's sizes differed by over a quarter at 3 of 36 sites of Pd.", "The gradient at Au1 and Au2 is less sure than the known error says. Those of linear gold(I) were 11 to 38% too small, and those of square-planar gold(III) up to 1.9 mm/s off, most of all where the measured one is near zero.", "At Zr, Pd1 and Pd2, a coarser mesh of k-points may change the gradient by up to a quarter, or by 0.04 × 10²¹ V/m² where it is small.", "Where the asymmetry is near 1, Vzz's sign and axis say little."]}, "run_times": {"this_property": ["Our DFT code, r²SCAN single point with electric field gradients (10 atoms, 2,430 k-points): 48 s on 16 vCPUs (Intel Xeon).", "Our DFT code, r²SCAN single point with electric field gradients on a coarser k-mesh as a check (10 atoms, 1,176 k-points): 26 s on 16 vCPUs (Intel Xeon).", "Our DFT code, r²SCAN single point (10 atoms, 588 k-points): 21 s on 16 vCPUs (AMD EPYC).", "Together these used 25 vCPU-minutes."]}}